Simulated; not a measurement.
{"material": "amorphous SiO₂/largely crystalline HfO₂ with an oxide layer of 50% Be and 50% Ti", "family": "dipole layers between amorphous silica and largely crystalline hafnia", "design": {"dopant": "Ti", "codopant": "Be", "share": 50}, "added_cations_1e14_per_cm2": {"Be": 3.63, "Ti": 3.63}, "method": "Learned potentials made this structure. NEP89 quenched the two films, and PET-MAD relaxed them, and then, with every mass set to 25 u, melted the middle of the stack at 5000 K, held it at 3200 K for 4.5 ps, cooled it to 1400 K in 9 ps and then to 100 K, and relaxed it. r²SCAN at 500 eV (PAW, Γ point, dipole correction) then relaxed it for up to 12 steps, towards 0.12 eV/Å. Atoms tagged 0 stayed where the potentials put them, and those tagged 2 moved as one body. The undoped stacks' and crystalline oxides' values were calculated beforehand in the DFT code, with the same PAW files. A threshold shift is the vacuum step of a blank, which is the same stack with a layer of HfO₂, less this stack's.", "check_against_measurements": "This method missed its check: for six elements, differences between mean shifts were 0.32 V off, where 0.25 was allowed and predicting no change gives 0.44. That supports a large change's direction, and not its size. The other quantities are unchecked. No measured shift was compared for Be. Measured with Ti alone, in other stacks: about +0.25 V for 1 nm of its oxide (Maeng et al., Applied Physics Letters 96, 082905, 2010).", "limits": "There is no silicon channel, gate metal or fixed charge, and the layer was put at the interface by hand. The potentials have no explicit long-range electrostatics. PET-MAD's energies favour large dipoles more than r²SCAN's do, so it probably exaggerates differences between layers. The slab's free faces can set its gap. The melt's height is fixed by an assumed volume for each oxide, which the added thickness mostly repeats.", "note": "This is one small glass. Its step scatters from glass to glass by 0.6 to 1.2 V, depending on the layer, so only the mean of many is a prediction. A state's shares are as the DFT code divides it among the atoms, and another division would give other shares.", "zero_of_the_shifts": "The blank only adds HfO₂ to HfO₂, which should shift nothing, yet its vacuum step lies 0.26 ± 0.05 V from that of the stack with no layer, for an unknown cause. So the zero of these shifts is unsure by about that much, and those from the blank were mostly more negative than the measured ones.", "threshold_shift_of_all_cells_V": {"mean": 0.081, "standard_error": 0.068, "cells": 128, "mean_from_the_stack_with_no_layer": 0.345}, "r2SCAN": {"vacuum_step_hafnia_less_silica_eV": -1.673, "slab_gap_eV": 3.166, "highest_filled_state_shares": {"Si": 0.0, "O": 0.94, "Hf": 0.03, "Ti": 0.01, "Be": 0.02}, "lowest_empty_state_shares": {"Si": 0.0, "O": 0.2, "Hf": 0.04, "Ti": 0.75, "Be": 0.0}, "threshold_shift_V": 0.2, "largest_force_left_eV_per_angstrom": 0.106, "dopants": {"Be": {"effective_coordination_number": 3.37, "oxygen_bond_angstrom": 1.604, "share_of_its_oxygens_on_Si": 0.27, "share_of_its_oxygens_on_Hf": 0.55}, "Ti": {"effective_coordination_number": 4.59, "oxygen_bond_angstrom": 1.887, "share_of_its_oxygens_on_Si": 0.22, "share_of_its_oxygens_on_Hf": 0.61}}, "Si_O_Si_bridges": 44, "oxygens_on_one_Si": 8, "O_O_bonds": 0}, "structure_from_the_learned_potentials": {"cell_angstrom": [10.5, 10.5, 28.0], "elements": "Si Si O O O O O Si O O Si O O O Si O O O Si O O Si Si O O O O Si O O O O Si O Si O Si O Si O O O O O Si O Si Si Si O O Si Si O O O O O O Si O O O O O Si O Si Si O Si O O O O Hf O Hf Hf Hf O O O O O O Hf Hf Hf O O O Hf Hf Hf O O O O O Hf O O O O Hf Hf O O Hf O Hf O O O Hf Hf O O O Hf Hf O O Hf O Hf Hf O Hf O Hf O O O O O O O O O O O O O Ti O Be O O Be O Ti O Be O O O O O Ti Ti O Be", "tags": "00011101010000001100100100011011000111101101111110000000010110110001011022212212211211211212211211212222111122221212121212111122212211111111222211111111111111111111", "positions_angstrom": [[7.484, 8.54, 6.185], [7.099, 0.85, 6.174], [1.597, 6.34, 5.843], [5.315, 0.07, 12.065], [5.247, 4.927, 12.115], [6.508, 1.145, 14.384], [4.735, 9.194, 8.852], [1.785, 8.858, 11.606], [6.748, 2.186, 5.308], [10.066, 1.74, 11.218], [2.865, 2.581, 6.31], [6.34, 3.605, 7.418], [8.898, 7.745, 6.232], [1.711, 3.65, 5.874], [1.023, 4.974, 6.485], [5.766, 0.5, 7.074], [1.458, 4.714, 13.146], [8.393, 6.355, 15.376], [5.43, 6.338, 5.949], [4.28, 2.982, 5.67], [5.982, 2.527, 11.164], [6.027, 9.98, 8.324], [9.657, 0.68, 8.004], [10.03, 4.323, 9.884], [5.428, 6.012, 7.564], [2.886, 7.628, 7.8], [1.308, 4.886, 8.087], [0.891, 6.103, 12.355], [0.989, 6.099, 10.683], [9.919, 5.189, 6.293], [6.419, 0.374, 9.632], [5.574, 6.438, 14.359], [6.574, 5.019, 8.201], [10.076, 2.051, 8.798], [5.82, 3.424, 5.877], [1.718, 2.789, 10.194], [5.434, 1.047, 10.739], [2.826, 9.77, 12.413], [8.923, 5.525, 14.041], [6.456, 7.503, 5.519], [3.944, 1.302, 10.099], [5.585, 3.82, 14.441], [7.07, 8.876, 7.733], [9.716, 4.241, 14.544], [5.457, 4.037, 10.79], [6.492, 4.787, 9.784], [6.001, 5.12, 13.551], [4.092, 10.34, 13.161], [9.682, 0.136, 10.933], [3.097, 2.569, 7.91], [2.08, 8.963, 5.714], [1.762, 10.338, 6.544], [2.645, 7.499, 6.195], [8.332, 1.097, 7.194], [2.472, 10.2, 7.988], [7.482, 9.965, 5.374], [10.321, 6.966, 8.244], [2.468, 8.632, 10.147], [4.007, 6.961, 5.506], [0.396, 5.619, 9.253], [8.289, 10.408, 11.719], [2.395, 1.121, 5.79], [9.477, 10.24, 9.329], [4.055, 3.902, 9.99], [0.201, 0.15, 6.874], [9.241, 6.435, 7.122], [7.943, 5.784, 7.814], [0.101, 2.792, 10.08], [3.154, 8.936, 8.722], [0.383, 9.654, 11.442], [3.17, 2.627, 9.518], [5.884, 4.93, 5.221], [5.72, 4.409, 20.762], [5.723, 7.91, 20.756], [8.248, 0.916, 20.956], [0.495, 8.076, 18.67], [8.245, 7.914, 20.953], [4.464, 0.909, 22.34], [5.587, 1.012, 18.567], [9.714, 4.412, 22.352], [2.994, 7.906, 20.947], [1.834, 0.171, 15.087], [4.297, 6.331, 18.783], [0.473, 0.922, 20.758], [2.94, 3.056, 15.131], [1.336, 6.194, 19.018], [4.465, 4.407, 22.345], [8.214, 2.919, 17.344], [2.962, 9.664, 16.51], [5.754, 2.661, 22.719], [4.712, 1.625, 16.526], [0.469, 4.41, 20.768], [9.714, 7.913, 22.34], [5.941, 8.182, 15.145], [0.438, 4.28, 18.681], [3.314, 2.655, 22.774], [4.317, 7.86, 16.603], [9.801, 2.454, 18.44], [0.505, 9.664, 22.702], [4.45, 9.856, 18.133], [1.882, 9.66, 21.235], [0.472, 7.908, 20.758], [2.998, 0.913, 20.949], [3.315, 9.657, 22.76], [6.908, 4.52, 17.022], [0.532, 0.766, 18.61], [5.547, 4.54, 18.627], [3.709, 1.366, 13.613], [8.564, 6.168, 22.773], [9.717, 0.914, 22.343], [5.724, 0.92, 20.76], [1.878, 2.66, 21.248], [2.218, 0.909, 17.408], [5.753, 9.661, 22.707], [7.213, 1.007, 17.316], [7.13, 6.162, 21.245], [3.042, 2.821, 17.329], [8.245, 4.413, 20.965], [4.427, 2.658, 18.86], [3.315, 6.162, 22.771], [5.408, 7.973, 18.552], [7.132, 9.664, 21.244], [1.671, 4.392, 17.168], [9.271, 4.834, 17.706], [8.309, 9.432, 17.563], [6.964, 2.808, 19.058], [4.462, 7.907, 22.335], [1.877, 6.157, 21.247], [8.566, 9.663, 22.771], [2.948, 6.178, 17.012], [0.504, 6.164, 22.719], [7.13, 2.664, 21.25], [1.716, 9.626, 19.171], [9.661, 9.715, 19.079], [6.864, 9.6, 19.067], [0.765, 2.157, 14.088], [6.909, 6.178, 19.036], [4.214, 4.514, 17.123], [1.702, 2.681, 19.122], [9.887, 6.308, 12.955], [8.566, 2.662, 22.779], [5.753, 6.161, 22.712], [0.506, 2.659, 22.722], [2.994, 4.409, 20.962], [6.813, 7.79, 17.057], [4.975, 2.195, 14.798], [7.508, 9.72, 15.609], [2.533, 4.539, 14.479], [10.131, 10.467, 16.842], [6.846, 8.655, 13.388], [2.244, 1.676, 14.43], [8.783, 1.849, 15.673], [10.362, 0.759, 15.085], [4.406, 9.527, 14.578], [0.375, 3.616, 13.848], [2.792, 5.835, 15.153], [7.578, 5.126, 13.224], [9.265, 7.574, 17.714], [1.678, 7.517, 12.536], [9.47, 10.238, 13.994], [7.659, 10.191, 13.431], [8.022, 6.123, 17.179], [1.787, 8.092, 17.03], [7.445, 0.845, 15.708]]}, "structure_after_r2SCAN": {"cell_angstrom": [10.5, 10.5, 28.0], "elements": "Si Si O O O O O Si O O Si O O O Si O O O Si O O Si Si O O O O Si O O O O Si O Si O Si O Si O O O O O Si O Si Si Si O O Si Si O O O O O O Si O O O O O Si O Si Si O Si O O O O Hf O Hf Hf Hf O O O O O O Hf Hf Hf O O O Hf Hf Hf O O O O O Hf O O O O Hf Hf O O Hf O Hf O O O Hf Hf O O O Hf Hf O O Hf O Hf Hf O Hf O Hf O O O O O O O O O O O O O Ti O Be O O Be O Ti O Be O O O O O Ti Ti O Be", "tags": "00011101010000001100100100011011000111101101111110000000010110110001011022212212211211211212211211212222111122221212121212111122212211111111222211111111111111111111", "positions_angstrom": [[7.484, 8.54, 6.185], [7.099, 0.85, 6.174], [1.597, 6.34, 5.843], [5.395, 0.213, 11.982], [5.253, 5.04, 12.087], [6.661, 1.54, 14.132], [4.735, 9.194, 8.852], [1.866, 9.067, 11.587], [6.748, 2.186, 5.308], [10.116, 1.809, 11.203], [2.865, 2.581, 6.31], [6.34, 3.605, 7.418], [8.898, 7.745, 6.232], [1.711, 3.65, 5.874], [1.023, 4.974, 6.485], [5.766, 0.5, 7.074], [1.51, 5.061, 13.104], [8.417, 6.935, 15.118], [5.43, 6.338, 5.949], [4.28, 2.982, 5.67], [6.033, 2.635, 11.103], [6.027, 9.98, 8.324], [9.657, 0.68, 8.004], [10.078, 4.382, 9.899], [5.428, 6.012, 7.564], [2.886, 7.628, 7.8], [1.308, 4.886, 8.087], [0.962, 6.385, 12.254], [1.055, 6.245, 10.611], [9.919, 5.189, 6.293], [6.455, 0.433, 9.57], [5.628, 6.802, 14.154], [6.574, 5.019, 8.201], [10.076, 2.051, 8.798], [5.82, 3.424, 5.877], [1.743, 2.839, 10.17], [5.498, 1.159, 10.653], [2.87, 10.056, 12.343], [8.958, 5.982, 13.885], [6.456, 7.503, 5.519], [3.994, 1.383, 10.061], [5.88, 4.188, 14.437], [7.07, 8.876, 7.733], [9.736, 4.723, 14.511], [5.463, 4.134, 10.769], [6.512, 4.867, 9.786], [6.098, 5.451, 13.429], [4.146, 10.672, 13.038], [9.736, 0.222, 10.877], [3.097, 2.569, 7.91], [2.08, 8.963, 5.714], [1.762, 10.338, 6.544], [2.645, 7.499, 6.195], [8.332, 1.097, 7.194], [2.472, 10.2, 7.988], [7.482, 9.965, 5.374], [10.321, 6.966, 8.244], [2.514, 8.706, 10.16], [4.007, 6.961, 5.506], [0.423, 5.671, 9.237], [8.29, 10.557, 11.555], [2.395, 1.121, 5.79], [9.529, 10.229, 9.306], [4.061, 3.983, 9.972], [0.201, 0.15, 6.874], [9.241, 6.435, 7.122], [7.943, 5.784, 7.814], [0.128, 2.841, 10.049], [3.154, 8.936, 8.722], [0.43, 9.765, 11.409], [3.193, 2.692, 9.502], [5.884, 4.93, 5.221], [6.013, 4.983, 20.458], [6.016, 8.483, 20.452], [8.541, 1.49, 20.652], [0.739, 8.627, 18.366], [8.538, 8.488, 20.649], [4.757, 1.483, 22.035], [5.84, 1.545, 18.282], [10.006, 4.985, 22.047], [3.287, 8.48, 20.642], [2.026, 0.632, 14.85], [4.569, 6.835, 18.558], [0.766, 1.496, 20.454], [3.143, 3.505, 14.879], [1.611, 6.742, 18.692], [4.758, 4.981, 22.041], [8.462, 3.468, 16.973], [3.181, 10.175, 16.283], [6.047, 3.235, 22.415], [4.896, 2.06, 16.277], [0.762, 4.983, 20.464], [10.007, 8.486, 22.036], [6.125, 8.51, 14.957], [0.674, 4.827, 18.381], [3.607, 3.229, 22.47], [4.516, 8.333, 16.417], [10.07, 3.002, 18.037], [0.798, 10.238, 22.398], [4.678, 10.381, 17.898], [2.175, 10.234, 20.931], [0.764, 8.482, 20.454], [3.291, 1.486, 20.645], [3.608, 10.231, 22.456], [7.135, 5.074, 16.743], [0.762, 1.318, 18.319], [5.792, 5.058, 18.343], [3.839, 1.749, 13.364], [8.857, 6.741, 22.469], [10.01, 1.487, 22.039], [6.017, 1.493, 20.456], [2.171, 3.233, 20.944], [2.422, 1.458, 17.124], [6.046, 10.234, 22.403], [7.427, 1.58, 17.016], [7.423, 6.736, 20.941], [3.271, 3.346, 17.068], [8.538, 4.986, 20.661], [4.693, 3.193, 18.58], [3.608, 6.736, 22.467], [5.61, 8.517, 18.32], [7.425, 10.238, 20.939], [1.868, 4.887, 16.853], [9.496, 5.394, 17.451], [8.543, 9.951, 17.306], [7.256, 3.367, 18.747], [4.755, 8.48, 22.031], [2.17, 6.73, 20.943], [8.859, 10.237, 22.467], [3.154, 6.69, 16.753], [0.797, 6.738, 22.415], [7.423, 3.237, 20.946], [1.976, 10.173, 18.854], [9.902, 10.267, 18.822], [7.105, 10.174, 18.785], [0.898, 2.641, 13.96], [7.2, 6.712, 18.762], [4.425, 5.042, 16.87], [1.954, 3.247, 18.837], [9.95, 6.662, 12.778], [8.859, 3.236, 22.475], [6.046, 6.735, 22.407], [0.799, 3.233, 22.418], [3.287, 4.982, 20.658], [7.014, 8.312, 16.85], [5.145, 2.575, 14.548], [7.709, 10.202, 15.389], [2.676, 4.972, 14.301], [10.349, 10.951, 16.586], [7.018, 8.951, 13.249], [2.396, 2.142, 14.219], [8.974, 2.279, 15.346], [10.533, 1.171, 14.819], [4.553, 9.938, 14.46], [0.423, 4.077, 13.829], [2.983, 6.295, 14.912], [7.655, 5.528, 13.027], [9.5, 8.121, 17.436], [1.804, 7.736, 12.503], [9.635, 10.644, 13.734], [7.774, 10.522, 13.288], [8.224, 6.664, 16.995], [1.988, 8.614, 16.726], [7.646, 1.324, 15.437]]}, "run_times": ["melt and quench of 2 cells with the learned potential PET-MAD, 64 runs (164 atoms): 2,217 to 6,527 s each on 4 vCPUs (AMD EPYC, Intel Xeon).", "r²SCAN relaxation, 128 runs (164 atoms): 104 to 839 s each on 16 vCPUs (AMD EPYC, Intel Xeon).", "HSE06 single point, 4 runs (164 atoms): 380 to 562 s each on 16 vCPUs (AMD EPYC)."]}